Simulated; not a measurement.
{"formula": "C17H14Cl2N2O2", "space_group": "P-1", "property": "band gap", "method": {"name": "HSE06, without phonons or spin–orbit coupling, but for the values that name the coupling", "program": "dft", "known_error": ""}, "notes": ["Coordinates of k are in the reciprocal axes of the conventional cell."], "values": {"band_gap_eV": 2.02, "gap_type": "indirect", "valence_top_at": "zone-boundary point k = (0.5, 0, 0.5)", "conduction_bottom_at": "zone-boundary point k = (0, 0.5, −0.5)", "least_direct_gap_eV": 2.17, "least_direct_gap_at": "zone-boundary point k = (0.5, 0, 0.5)", "band_gap_with_spin_orbit_eV": 2.02}, "structure": {"cell": {"a": 6.928, "b": 8.071, "c": 13.744, "alpha": 87.82, "beta": 80.59, "gamma": 73.38}, "sites": [["C", "2i", 0.0306, 0.1494, 0.1504], ["C", "2i", 0.0725, 0.2663, 0.0806], ["C", "2i", 0.0832, 0.8431, 0.2014], ["C", "2i", 0.1154, 0.9704, 0.1324], ["C", "2i", 0.1753, 0.6721, 0.1781], ["C", "2i", 0.1951, 0.2108, 0.9893], ["C", "2i", 0.2284, 0.4751, 0.6892], ["C", "2i", 0.2414, 0.9115, 0.0407], ["C", "2i", 0.2446, 0.1726, 0.4713], ["C", "2i", 0.2755, 0.0361, 0.9687], ["C", "2i", 0.2906, -0.0062, 0.4546], ["C", "2i", 0.301, 0.2767, 0.3976], ["C", "2i", 0.301, 0.6278, 0.0859], ["C", "2i", 0.3893, 0.921, 0.3654], ["C", "2i", 0.4068, 0.2116, 0.3018], ["C", "2i", 0.4482, 0.0269, 0.2884], ["C", "2i", 0.4478, 0.0543, 0.8016], ["H", "2i", -0.0115, 0.8838, 0.2724], ["H", "2i", 0.0051, 0.4034, 0.0955], ["H", "2i", 0.0694, 0.8071, 0.7806], ["H", "2i", 0.0875, 0.5826, 0.6945], ["H", "2i", 0.1598, 0.57, 0.2293], ["H", "2i", 0.1644, 0.2282, 0.5421], ["H", "2i", 0.1875, 0.356, 0.6803], ["H", "2i", 0.2226, 0.3057, 0.9348], ["H", "2i", 0.332, 0.4927, 0.6231], ["H", "2i", 0.379, 0.4925, 0.0681], ["H", "2i", 0.4049, 0.539, 0.77], ["H", "2i", 0.4223, 0.7835, 0.352], ["H", "2i", 0.4147, 0.1942, 0.8078], ["H", "2i", 0.4272, 0.8357, 0.8694], ["O", "2i", 0.3199, 0.4595, 0.7752], ["O", "2i", 0.4608, 0.3075, 0.234], ["N", "2i", 0.333, 0.7421, 0.0188], ["N", "2i", 0.3886, 0.9684, 0.8786], ["Cl", "2i", 0.2179, 0.8671, 0.5506], ["Cl", "2i", 0.2505, 0.4956, 0.4206]], "relaxed_in": "r²SCAN+rVV10", "starting_structure": "a measured one from the Crystallography Open Database"}, "ground_state": {"method": "r²SCAN+rVV10", "program": "dft", "energy_above_hull_meV_per_atom": 284, "band_gap_eV": 1.43, "magnetic_order": "none"}, "notes_on_the_results": {"notes": ["Spin–orbit coupling doesn't change the gap in r²SCAN on this structure, and so is taken not to change HSE06's."]}, "run_times": {"this_property": ["HSE06 single point with band energies (74 atoms, 12 k-points, bands at 6 k-points): 91 s on 32 vCPUs (Intel Xeon).", "r²SCAN single point, 2 runs (74 atoms): 16 s (60 k-points) and 17 s (18 k-points) on 16 vCPUs.", "r²SCAN single point with band energies, 2 runs (74 atoms, 18 k-points): 28 s (bands at 30 k-points) and 65 s (bands at 62 k-points) on 16 vCPUs (Intel Xeon).", "r²SCAN+SOC single point with band energies (74 atoms, 18 k-points, with a search for the band edges over many further k-points): 1.9 min on 16 vCPUs (Intel Xeon).", "Together these used 1.9 vCPU-hours.", "Of these, the runs added for a study of the band edges with spin–orbit coupling (methods run: r²SCAN, r²SCAN+SOC) used 65 vCPU-minutes.", "A calculation may also rest on runs that weren't added for it."]}}